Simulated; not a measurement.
{"formula": "NaAgPtF6", "space_group": "P-31c", "property": "electric field gradients and quadrupole couplings", "method": {"name": "r²SCAN", "program": "dft", "known_error": "In our tests on 74 crystals, 83 quadrupole couplings of various elements lay typically 10% from the measured ones, and within 25% four times in five, though small ones can be far off."}, "notes": ["The gradients are for atoms at rest. Vzz is the tensor's principal value of largest size. A coupling is the size of eQVzz/h, for the isotope's tabulated quadrupole moment Q (Stone, IAEA, INDC(NDS)-0833, 2021).", "Spin–orbit coupling is left out, which can move the gradients at and beside Pt. In our tests it moved some heavy elements' by next to nothing, and Bi's in Bi₂Se₃ by over half.", "The remaining notes are on the crystal's structure and ground state.", "r²SCAN puts Cu's and Ag's filled d levels too high, so such a compound's gap is typically 1 to 2 eV too narrow, and can close."], "structure": {"cell": {"a": 5.687, "c": 9.426}, "sites": [["Na", "2c", "1/3", "2/3", 0.25], ["Ag", "2b", 0, 0, 0], ["Pt", "2d", "2/3", "1/3", 0.25], ["F", "12i", 0.0449, 0.3818, 0.6358]], "relaxed_in": "r²SCAN", "starting_structure": "a calculated one from the Alexandria database"}, "values": {"sites": {"Na": {"Vzz_1e21_V_per_m2": 0.66, "asymmetry": 0.0, "Vzz_axis": "along c", "isotope": "23Na", "quadrupole_coupling_size_MHz": 1.67, "highest_NQR_line_MHz": 0.835}, "Ag": {"Vzz_1e21_V_per_m2": 0.84, "asymmetry": 0.0}, "Pt": {"Vzz_1e21_V_per_m2": null}, "F": {"Vzz_1e21_V_per_m2": 21.3, "asymmetry": 0.16}}}, "ground_state": {"method": "r²SCAN", "program": "dft", "energy_above_hull_meV_per_atom": 10, "magnetic_order": "none"}, "notes_on_the_results": {"notes": ["In 10²¹ V/m², Vzz comes out as −2.26 (asymmetry 0.00) at Pt. That isn't given as a value, since it's what is left of large parts that cancel, on which our codes have disagreed."]}, "run_times": {"this_property": ["r²SCAN single point with electric field gradients (18 atoms, 196 k-points): 23 s on 4 vCPUs (Intel Xeon)."]}}